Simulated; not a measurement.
{"formula": "Mg3Rh13", "space_group": "Amm2", "property": "Bader charges", "method": {"name": "r²SCAN, with Bader's analysis of the density", "program": "our DFT code", "known_error": "In our tests on over 100 crystals, our DFT code's and VASP's mean charges of an element differed by 0.01 e in the median, and by about 0.3 e at most, in perchlorates, where our DFT code's match a calculation with all the electrons."}, "notes": ["Sites are numbered by element in the order of the structure's list, and are given only where an element's atoms differ by 0.05 e or more.", "A Bader charge is not an oxidation state: in a salt it's usually smaller, and in an alloy it also counts how the atoms share the space.", "Our own script averages the atoms' charges, and gives any maximum of the density on a bond between two like atoms of a non-metal or metalloid to those atoms.", "Electrons between the atoms, as in an electride, count as an atom's unless the density has a maximum there."], "caution": "The crystal's structure or ground state is in some doubt; see the notes after the results.", "structure": {"cell": {"a": 5.465, "b": 8.747, "c": 9.484}, "sites": [["Mg", "2a", 0, 0, 0], ["Mg", "4c", 0.2541, 0, 0.2668], ["Rh", "2a", 0, 0, 0.5156], ["Rh", "2b", 0.5, 0, 0.0105], ["Rh", "2b", 0.5, 0, 0.509], ["Rh", "4c", 0.2539, 0, 0.7587], ["Rh", "4d", 0, 0.2493, 0.3457], ["Rh", "4e", 0.5, 0.2434, 0.8487], ["Rh", "8f", 0.2521, 0.247, 0.5946]], "relaxed_in": "r²SCAN", "starting_structure": "a calculated one from the Alexandria database"}, "values": {"mean_charges_e": {"Mg": 1.58, "Rh": -0.37}, "charges_of_unlike_sites_e": {"Rh1": -0.31, "Rh2": -0.67, "Rh3": -0.34, "Rh4": -0.13, "Rh5": -0.52, "Rh6": -0.33, "Rh7": -0.37}, "mean_basin_volumes_Å3": {"Mg": 5.2, "Rh": 16.2}}, "ground_state": {"method": "r²SCAN", "program": "our DFT code", "energy_above_hull_meV_per_atom": 74, "magnetic_order": "ferromagnetic", "kind_of_order_is_decided_in_this_method": false}, "notes_on_the_results": {"notes": ["The remaining notes are on the crystal's structure and ground state.", "The magnetic order is undecided, since the lowest states are too close to rank with confidence. DFT often gives a metal weak moments that the real one lacks, so this one's may not be real.", "The ground state leaves out spin–orbit coupling, which is strong on Rh, and can change or remove the moments, and with them the order and any gap."]}, "run_times": {"this_property": ["Our DFT code, r²SCAN single point with Bader charges (16 atoms, 448 k-points, spin-polarised): 4.8 min on 16 vCPUs (Intel Xeon)."]}}